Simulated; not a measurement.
{"formula": "Tc", "space_group": "P6_3/mmc", "property": "the bulk modulus, at the volume where the RPA's energy is least", "method": {"name": "the RPA on the bulk modulus, starting from the crystal as relaxed in r²SCAN", "program": "VASP 6.6.1; our DFT code", "by_quantity": ["bulk modulus: RPA"], "in_general": "Exact exchange plus correlation in the random-phase approximation (RPA), on r²SCAN's orbitals, at five volumes, without vibrations. The ground state's own method gives the curve's shape. Against measurements listed by Goldzak et al. (2022) and Levämäki et al. (2014), it missed on average by 2% for seven simple insulators, 4% for ten nonmagnetic transition metals and 7% for five soft metals. r²SCAN missed by 3, 8 and 6%. VASP gives the exchange and correlation energies, or our DFT code for a soft metal, and in a check the other repeats them. Our own scripts choose the cells, combine and extrapolate the runs, and fit the curve.", "caveats": ["The error is judged from the energies' scatter and their changes with the settings, and from the error of the volume, on which a modulus depends steeply. It leaves out the RPA's own error."]}, "notes": ["The error is judged from the energies' scatter and their changes with the settings, and from the error of the volume, on which a modulus depends steeply. It leaves out the RPA's own error. The calculations went as far as 196 k-points."], "values": {"bulk_modulus_by_the_RPA_in_GPa": 310}, "structure": {"cell": {"a": 2.736, "c": 4.38}, "sites": [["Tc", "2c", "1/3", "2/3", 0.25]], "relaxed_in": "r²SCAN", "starting_structure": "a measured one from the Crystallography Open Database"}, "notes_on_the_results": {"notes": ["VASP calculated the energy by the RPA, with exact exchange, on r²SCAN's orbitals, at 11.63, 12.85, 14.20, 15.70 and 17.35 Å³ per atom. The cell's shape changes as it does under a slight pressure in r²SCAN.", "Bulk modulus by the RPA: 310 ± 16 GPa, at zero pressure and without vibrations. That is at 14.34 Å³ per atom, where its energy is least.", "From the same cells r²SCAN gives 320 GPa, at its own 14.20 Å³ per atom. The two methods' own moduli differ by no more than the error, so this doesn't settle which is the larger.", "At those volumes the RPA's energy lies 721, 183, 0, 110 and 428 meV per atom above the lowest of them, and r²SCAN's figures are 664, 153, 0, 131 and 481.", "r²SCAN's curve is scaled and tilted to fit the RPA's energies, which scatter about it by 3.0 meV per atom. The symmetry is kept, so nothing here tests whether the crystal is stable."], "on_the_method": {"uncertainty_of_the_calculation": {"bulk modulus": "15 GPa"}}}, "run_times": {"this_calculation": ["Our DFT code, r²SCAN relaxation in a fixed cell, 7 runs (2 atoms, 8,640 k-points, 1 step): 7 to 11 s each on 4 vCPUs, summing to 57 s."]}}